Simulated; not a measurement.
{"formula": "Ca3Pd3Ga2", "space_group": "Cmcm", "property": "relaxed structure and formation energy", "method": {"name": "r²SCAN", "program": "dft", "known_error": "On alloys and other crystals with few anions or none in our tests, it missed measured formation enthalpies by 0.05 eV per atom and volumes by 1.5% on average. Its competing phases and elements may have used any of our builds. Put on one zero, their energies agreed within 0.13 meV per atom in nine of ten, but about one magnetic run in fifty ended in another state."}, "notes": ["A learned potential took the relaxation's first steps, and DFT finished it. No distortion of lower symmetry was looked for, except any that an order of spins or orbitals brings, so the crystal may be unstable against one.", "The hull is built from a list of measured and predicted phases of these elements, in the same method. Most of those were relaxed by a learned potential and then loosely by DFT, which in a few left the potential's cell as it was.", "In our tests the cohesive energies of 22 transition metals missed by 0.4 eV per atom on average, and a compound carries its elements' errors in proportion.", "The states at the Fermi level are averaged over about 0.1 eV.", "A label such as Ca1 counts that element's sites, in the structure's order.", "The formation energy is relative to fcc Ca, fcc Pd (ferromagnetic in r²SCAN, unlike the real metal; the moments lower that metal by about 10 meV per Pd atom) and α-Ga.", "Our list of phases has no other structure of this formula, so none was compared."], "structure": {"cell": {"a": 4.333, "b": 10.882, "c": 14.494}, "sites": [["Ca", "4c", 0, 0.1321, 0.25], ["Ca", "8f", 0, 0.4199, 0.1089], ["Pd", "4c", 0, 0.8239, 0.25], ["Pd", "8f", 0, 0.1199, 0.0381], ["Ga", "8f", 0, 0.2855, 0.5931]], "relaxed_in": "r²SCAN", "before_relaxation": {"source": "a calculated one from the Alexandria database", "space_group": "Cmcm", "cell": {"a": 4.435, "b": 10.957, "c": 14.33}, "sites": [["Ca", "4c", 0, 0.1345, 0.25], ["Ca", "8f", 0, 0.4205, 0.1088], ["Pd", "4c", 0, 0.8307, 0.25], ["Pd", "8f", 0, 0.1179, 0.0399], ["Ga", "8f", 0, 0.2841, 0.5916]]}}, "values": {"formation_energy_eV_per_atom": -0.747, "energy_above_hull_meV_per_atom": 46, "cohesive_energy_eV_per_atom": 3.78, "band_gap_eV": 0.0, "states_at_fermi_level_per_eV_per_atom": 0.51, "unenhanced_sommerfeld_coefficient_mJ_per_K2_per_mol_of_atoms": 1.21, "density_g_per_cm3": 5.63, "volume_Å3_per_atom": 21.35, "magnetic_order": "none", "dimensions_of_bonding": 3, "is_polar": false, "nearest_neighbours_Å": {"Pd–Ga": 2.53, "Ca–Pd": 3.01}, "neighbours": {"Ca1": "5 Pd (2 at 3.01, 2 at 3.07 and 1 at 3.35 Å), 4 Ga at 3.27 Å and 6 Ca (2 at 3.74 and 4 at 3.77 Å)", "Ca2": "7 Pd at 3.07 to 3.42 Å, 4 Ga (2 at 3.12, 1 at 3.21 and 1 at 3.27 Å) and 4 Ca (1 at 3.61, 1 at 3.74 and 2 at 3.77 Å)", "Pd1": "2 Ga at 2.57 Å (125° apart) and 7 Ca (2 at 3.01, 4 at 3.16 and 1 at 3.35 Å)", "Pd2": "3 Ga (2 at 2.53 and 1 at 2.62 Å), 1 Pd at 2.83 Å and 6 Ca (3 at 3.07, 2 at 3.24 and 1 at 3.42 Å)", "Ga": "4 Pd (2 at 2.53, 1 at 2.57 and 1 at 2.62 Å) and 6 Ca (2 at 3.12, 1 at 3.21 and 3 at 3.27 Å)"}, "shortest_distances_of_other_pairs_Å": {"Ga–Ga": 3.55}, "lowest_mixture_of_other_formulas": [{"formula": "Ca4Pd4Ga3", "space_group": "C2/c", "share_of_atoms": 0.688, "formation_energy_eV_per_atom": -0.79, "structure_is_by_analogy": true}, {"formula": "Ca2Pd2Ga", "space_group": "C2/c", "share_of_atoms": 0.312, "formation_energy_eV_per_atom": -0.8, "structure_is_from": "the Materials Project"}], "energy_above_that_mixture_meV_per_atom": 46}, "notes_on_the_results": {"notes": ["No lower state came from starting with parallel spins."]}, "run_times": {"relaxation_and_ground_state": ["The learned potential PET-MAD, first guess at the structure, which DFT may not use (16 atoms): 15 s on 4 vCPUs (AMD EPYC).", "r²SCAN single point, 2 runs (16 atoms): 22 s (120 k-points, light settings) and 33 s (30 k-points, spin-polarised) on 4 vCPUs (Intel Xeon).", "r²SCAN single point, 3 runs (16 atoms): from 24 s (288 k-points) to 33 s (120 k-points, spin-polarised, light settings) on 16 vCPUs (Intel Xeon), summing to 85 s.", "r²SCAN relaxation (16 atoms, 120 k-points, 5 steps): 23 s on 16 vCPUs (Intel Xeon).", "r²SCAN single point with band energies (16 atoms, 180 k-points, bands at 150 k-points): 53 s on 16 vCPUs (Intel Xeon).", "Together these used 48 vCPU-minutes."]}}